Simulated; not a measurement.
{"formula": "K2CaCeSe4", "space_group": "P2/m", "property": "electric field gradients and quadrupole couplings", "method": {"name": "r²SCAN+rVV10", "program": "dft", "known_error": "In our tests on 74 crystals, 83 quadrupole couplings of various elements lay typically 10% from the measured ones, and within 25% four times in five, though small ones can be far off."}, "notes": ["The gradients are for atoms at rest. Vzz is the tensor's principal value of largest size. A coupling is the size of eQVzz/h, for the isotope's tabulated quadrupole moment Q (Stone, IAEA, INDC(NDS)-0833, 2021). A site's number counts its element's sites in the structure's order.", "Spin–orbit coupling is left out, which can move the gradients at and beside Ce. In our tests it moved some heavy elements' by next to nothing, and Bi's in Bi₂Se₃ by over half.", "The remaining notes are on the crystal's structure and ground state.", "r²SCAN leaves the 4f electron of trivalent Ce at the Fermi level, which can make an insulator a metal. A partly filled 4f shell has several states in r²SCAN, and a calculation can end in one that is up to 0.1 eV per atom above the lowest."], "caution": "Some of these results are doubtful; see the notes after them.", "values": {"sites": {"K1": {"Vzz_1e21_V_per_m2": -1.16, "asymmetry": 0.25, "Vzz_axis": "at 50° to its shortest bond (to Se)", "isotope": "39K", "quadrupole_coupling_size_MHz": 1.69, "highest_NQR_line_MHz": 0.852}, "K2": {"Vzz_1e21_V_per_m2": -1.45, "asymmetry": 0.37, "Vzz_axis": "at 46° to its shortest bond (to Se)", "isotope": "39K", "quadrupole_coupling_size_MHz": 2.11, "highest_NQR_line_MHz": 1.08}, "Ca": {"Vzz_1e21_V_per_m2": 0.78, "asymmetry": 0.07, "isotope": "43Ca", "quadrupole_coupling_size_MHz": 0.772, "highest_NQR_line_MHz": 0.165}, "Ce": {"Vzz_1e21_V_per_m2": 7.33, "asymmetry": 0.93}, "Se1": {"Vzz_1e21_V_per_m2": 2.04, "asymmetry": 0.61}, "Se2": {"Vzz_1e21_V_per_m2": -3.33, "asymmetry": 0.06}}}, "structure": {"cell": {"a": 7.332, "b": 4.297, "c": 7.902, "beta": 108.08}, "sites": [["K", "1a", 0, 0, 0], ["K", "1e", 0.5, 0.5, 0], ["Ca", "1f", 0, 0.5, 0.5], ["Ce", "1g", 0.5, 0, 0.5], ["Se", "2m", 0.249, 0, 0.7081], ["Se", "2n", 0.2724, 0.5, 0.2915]], "relaxed_in": "r²SCAN+rVV10", "starting_structure": "a calculated one from the Alexandria database"}, "ground_state": {"method": "r²SCAN+rVV10", "program": "dft", "energy_above_hull_meV_per_atom": 6, "magnetic_order": "none"}, "notes_on_the_results": {"notes": ["Where the asymmetry is near 1, Vzz's sign and axis say little.", "The remaining notes are on the crystal's structure and ground state.", "At its size, the gap in r²SCAN+rVV10 is typically 20 to 40% too narrow, by our tests, and can be under half the real one.", "Its Ce comes out tetravalent, with no moment, which is doubtful in a compound without N, O, F or Cl: in our tests Ce was trivalent in all 30 such compounds that had a gap and a measured structure, though most of their formulas ask for that. So the real crystal, if it exists, may have moments on Ce, and then a narrower gap or none, whatever the method's usual error."]}, "run_times": {"this_property": ["r²SCAN+rVV10 single point with electric field gradients (8 atoms, 168 k-points): 82 s on 4 vCPUs (Intel Xeon)."]}}